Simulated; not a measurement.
{"material": "Hf0.25Zr0.75O2 with Al on 6.25% of the cation sites and compensating vacancies on 1.56% of the O sites, stress-free", "wanted": "its permittivity, stiffness and piezoelectric constants", "series": ["Fluorite oxides with 2 Al on cation sites and 1 anion vacancy, in a cell of 32 formula units, stress-free: the host changes", "Hf0.25Zr0.75O2 with 2 X on cation sites and 1 anion vacancy, in a cell of 32 formula units, stress-free: the element X changes", "Hf0.25Zr0.75O2 with 2n Al on cation sites and n anion vacancies, in a cell of 32 formula units, stress-free: the number n changes"], "method": "Plane-wave PAW DFT in our DFT code, at 0 K, in a neutral periodic cell of 32 formula units, Zr23Hf7Al2O63, with a smooth cutoff centred at 570 eV (510 in HSE06). Structures were searched with the learned potential PET-MAD, and relaxed on the forces of r²SCAN+rVV10. The cations are in one fixed quasi-random arrangement. Vacancies and guest anions are on the lowest sites that a search of each stress-free phase found. The search for the tetragonal phase leans against forms in which Hf and Zr lose their eighth bond, so such a form can lie lower. The cell's edges are relaxed and its angles held, but for the monoclinic one. Values in r²SCAN, PBEsol, LDA and HSE06 are each relaxed again in that functional, on its own lattice. Gaps are between the last filled and the first empty level on four k-points that include Γ, after a search for lower electronic states. Optical permittivities and Born charges are by perturbation theory, on k-points that our DFT code refines. The ions' harmonic response, the stiffness and the Berry phases are by finite differences on the k-point (¼, ¼, ¼), and in HSE06 on those four points.", "definitions": "Permittivities are relative and at fixed strain, stiffnesses are at fixed field, and piezoelectric constants are the proper ones. All are those of one domain, with no part from moving walls, hopping defects or a change of phase. Axes 1, 2 and 3 are x, y and z, which lie along or near each cell's a, b and c. In the polar phase a is the long axis, and c points along the polarisation as counted from the fluorite structure. The tetragonal phase has a cell like the fluorite's, and its fourfold axis is that of its largest shift, which is usually a. d33f is along c, with the plane across it clamped. A mean is a third of the trace. The effective polar frequency is that at which one vibration with all the Born charges' strength would give the ions' part of the permittivity. The shifts are means along axis 3, for a field or a strain along it, and linearity is tested only there. Coordinations are Hoppe's effective ones.", "known_errors": ["Mean errors of r²SCAN+rVV10 against measurements at room temperature, with marks that were set beforehand: monoclinic and polar fluorites' static permittivity, 17% on 4 values (mark 25%); bulk yttria-stabilised zirconia's static permittivity, 21% on 4 values (mark 20%) and 44% on 1 change with doping, which misses; doped tetragonal and cubic films' static permittivity, 41% on 6 values (mark 25%), which misses; yttria-stabilised zirconia's optical permittivity, 9% on 1 value (mark 10%).", "For HfO2 and its alloys alone, the sizes were off by these amounts: static permittivity −31 to +145% (8 values).", "For ZrO2 and its alloys alone, the sizes were off by these amounts: static permittivity −11 to +27% (6 values); optical permittivity +9% (1 value).", "Laboratories differ by up to about half on these permittivities. Stiffnesses, piezoelectric constants, strained films and uncompensated vacancies weren't checked against measurements.", "Against denser k-meshes, in one or two doped cells, the semilocal permittivities, stiffnesses and e33 moved by 0.2% at most, and the shears' e by under 2%, but the one k-point splits tetragonal HfO2's two equal principal values by up to 6%.", "In 16 polar cells VASP, along our DFT code's patterns of shifts, differed on average by 2.9% in the ions' part of ε33, 3.7% in e33 and 0.6% in C33.", "In 3 doped hafnias, the standard deviation between two or three quasi-random arrangements was 0 to 2% in the monoclinic phase's mean static permittivity, 1 to 5% in the polar one's, 18 to 39% in the tetragonal one's and 7 to 43% in e33.", "In 5 doped zirconias, the standard deviation between two or three quasi-random arrangements was 0 to 1% in the monoclinic phase's mean static permittivity, 1 to 10% in the polar one's, 2 to 7% in the tetragonal one's and 3 to 32% in e33."], "doubts": ["Some of these results are doubtful; see the notes after them."], "phases": {"polar orthorhombic (Pca2₁)": {"mean_static_permittivity": {"r²SCAN+rVV10": 27.5, "r²SCAN": 27.9, "PBEsol": 29.2, "LDA": 28.1, "HSE06": 26.6}, "static_permittivity_11_22_33": {"r²SCAN+rVV10": [20.5, 27.2, 34.9], "r²SCAN": [20.8, 28.4, 34.5], "PBEsol": [22.0, 28.8, 36.9], "LDA": [21.0, 26.8, 36.4], "HSE06": [20.2, 27.1, 32.6]}, "mean_optical_permittivity": {"r²SCAN+rVV10": 4.87, "r²SCAN": 4.84, "PBEsol": 5.3, "LDA": 5.3, "HSE06": 4.52}, "e33_C_per_m2": {"r²SCAN+rVV10": -1.37, "r²SCAN": -1.1, "PBEsol": -1.45, "LDA": -1.69, "HSE06": -1.05}, "e31_C_per_m2": {"r²SCAN+rVV10": -1.49, "r²SCAN": -1.54, "PBEsol": -1.52, "LDA": -1.26, "HSE06": -1.57}, "e32_C_per_m2": {"r²SCAN+rVV10": -1.81, "r²SCAN": -1.66, "PBEsol": -1.85, "LDA": -1.79, "HSE06": -1.55}, "e15_C_per_m2": {"r²SCAN+rVV10": -0.21, "r²SCAN": -0.22, "PBEsol": -0.29, "LDA": -0.27, "HSE06": -0.24}, "e24_C_per_m2": {"r²SCAN+rVV10": 1.01, "r²SCAN": 1.03, "PBEsol": 1.05, "LDA": 1.02, "HSE06": 0.92}, "d33_pm_per_V": {"r²SCAN+rVV10": -2.0, "r²SCAN": -1.1, "PBEsol": -2.6, "LDA": -3.7, "HSE06": -1.0}, "d31_pm_per_V": {"r²SCAN+rVV10": -3.5, "r²SCAN": -3.9, "PBEsol": -4.5, "LDA": -3.0, "HSE06": -4.2}, "d32_pm_per_V": {"r²SCAN+rVV10": -3.3, "r²SCAN": -3.0, "PBEsol": -3.3, "LDA": -2.9, "HSE06": -2.5}, "d15_pm_per_V": {"r²SCAN+rVV10": -3.9, "r²SCAN": -4.1, "PBEsol": -6.9, "LDA": -6.0, "HSE06": -4.7}, "d24_pm_per_V": {"r²SCAN+rVV10": 14.4, "r²SCAN": 14.7, "PBEsol": 17.2, "LDA": 15.1, "HSE06": 12.5}, "d33f_pm_per_V": {"r²SCAN+rVV10": -3.94, "r²SCAN": -2.99, "PBEsol": -4.82, "LDA": -5.53, "HSE06": -2.78}, "C11_C22_C33_GPa": {"r²SCAN+rVV10": [323, 388, 396], "r²SCAN": [303, 385, 395], "PBEsol": [309, 371, 377], "LDA": [349, 394, 395], "HSE06": [296, 395, 402]}, "C23_C13_C12_GPa": {"r²SCAN+rVV10": [132, 99, 127], "r²SCAN": [132, 92, 120], "PBEsol": [127, 96, 124], "LDA": [137, 113, 143], "HSE06": [133, 86, 117]}, "C44_C55_C66_GPa": {"r²SCAN+rVV10": [71, 54, 97], "r²SCAN": [70, 51, 91], "PBEsol": [63, 47, 92], "LDA": [68, 53, 104], "HSE06": [73, 50, 92]}, "Hill_bulk_and_shear_moduli_GPa": {"r²SCAN+rVV10": [200, 88], "r²SCAN": [194, 86], "PBEsol": [190, 81], "LDA": [210, 88], "HSE06": [192, 87]}, "gap_eV": {"r²SCAN+rVV10": 4.05, "r²SCAN": 4.07, "PBEsol": 3.59, "LDA": 3.61, "HSE06": 5.21}, "lattice_constants_A": {"r²SCAN+rVV10": [5.249, 5.032, 5.062], "r²SCAN": [5.269, 5.043, 5.074], "PBEsol": [5.236, 5.025, 5.052], "LDA": [5.184, 4.989, 5.013], "HSE06": [5.257, 5.032, 5.063]}, "what_explains_them_in_r²SCAN+rVV10": {"volume_per_cation_site_A3": 33.42, "density_g_per_cm3": 6.846, "by_element": {"Al": {"coordination": 4.9, "bond_A": 1.894, "bader_charge_e": 2.59, "mean_born_charge_e": 3.36, "shift_against_O_pm_per_MV_per_cm": 1.32, "shift_against_O_pm_per_percent_of_strain": -1.57}, "Zr": {"coordination": 6.5, "bond_A": 2.137, "bader_charge_e": 2.69, "mean_born_charge_e": 5.31, "shift_against_O_pm_per_MV_per_cm": 1.31, "shift_against_O_pm_per_percent_of_strain": -1.01}, "Hf": {"coordination": 6.6, "bond_A": 2.124, "bader_charge_e": 2.73, "mean_born_charge_e": 5.21, "shift_against_O_pm_per_MV_per_cm": 1.24, "shift_against_O_pm_per_percent_of_strain": -0.84}, "O": {"coordination": 3.3, "bond_A": 2.115, "bader_charge_e": -1.37, "mean_born_charge_e": -2.62}}, "largest_shear_stress_that_the_held_shape_leaves_GPa": 0.7, "anions'_mean_polar_shift_A": 0.227, "vacancies'_and_guest_anions'_sites": [{"what": "anion vacancy", "bonded_sites": ["Al", "Zr", "Zr"], "nearest_dopant_A": 2.1}], "effective_polar_frequency_per_cm": 279, "ions'_part_of_the_permittivity_33": {"linear": 30.0, "between fields of ±1 MV/cm": 30.2}, "with_the_ions_clamped": {"e33_C_per_m2": 0.55, "C33_GPa": 443}, "ions'_part_of_e33_C_per_m2": {"linear": -1.92, "between strains of ±0.5%": -1.93}}}, "tetragonal (P4₂/nmc)": {"mean_static_permittivity": {"r²SCAN+rVV10": 50.2, "r²SCAN": 52.2, "PBEsol": 53.3, "LDA": 39.1, "HSE06": 51.2}, "static_permittivity's_principal_values": {"r²SCAN+rVV10": [18.8, 46.6, 85.1], "r²SCAN": [18.8, 50.9, 86.8], "PBEsol": [20.2, 50.3, 89.2], "LDA": [20.7, 43.3, 53.5], "HSE06": [18.9, 47.7, 87.0]}, "mean_optical_permittivity": {"r²SCAN+rVV10": 4.9, "r²SCAN": 4.86, "PBEsol": 5.34, "LDA": 5.36, "HSE06": 4.55}, "gap_eV": {"r²SCAN+rVV10": 4.34, "r²SCAN": 4.35, "PBEsol": 3.9, "LDA": 3.96, "HSE06": 5.51}, "lattice_constants_A": {"r²SCAN+rVV10": [5.189, 5.057, 5.057], "r²SCAN": [5.216, 5.069, 5.07], "PBEsol": [5.169, 5.048, 5.048], "LDA": [5.097, 5.008, 5.01], "HSE06": [5.197, 5.057, 5.057]}, "share_of_Hf_and_Zr_with_eight_bonds_of_those_that_vacancies_allow": {"r²SCAN+rVV10": 0.95, "r²SCAN": 0.84, "PBEsol": 0.99, "LDA": 0.99, "HSE06": 0.88}, "no_value": {"r²SCAN+rVV10": "It's unstable against some strain, so nothing that rests on its stiffness is given."}, "what_explains_them_in_r²SCAN+rVV10": {"volume_per_cation_site_A3": 33.17, "density_g_per_cm3": 6.897, "by_element": {"Al": {"coordination": 4.0, "bond_A": 1.824, "bader_charge_e": 2.59, "mean_born_charge_e": 3.24, "shift_against_O_pm_per_MV_per_cm": 0.93}, "Zr": {"coordination": 6.5, "bond_A": 2.144, "bader_charge_e": 2.69, "mean_born_charge_e": 5.35, "shift_against_O_pm_per_MV_per_cm": 2.48}, "Hf": {"coordination": 6.3, "bond_A": 2.119, "bader_charge_e": 2.73, "mean_born_charge_e": 5.25, "shift_against_O_pm_per_MV_per_cm": 3.13}, "O": {"coordination": 3.1, "bond_A": 2.11, "bader_charge_e": -1.37, "mean_born_charge_e": -2.64}}, "largest_shear_stress_that_the_held_shape_leaves_GPa": 0.9, "anions'_mean_tetragonal_shift_along_a_b_c_A": [0.29, 0.0, 0.05], "vacancies'_and_guest_anions'_sites": [{"what": "anion vacancy", "bonded_sites": ["Al", "Hf", "Zr", "Zr"], "nearest_dopant_A": 2.4}], "effective_polar_frequency_per_cm": 198, "ions'_part_of_the_permittivity_33": {"linear": 63.9, "between fields of ±1 MV/cm": 61.3}}}, "monoclinic (P2₁/c)": {"mean_static_permittivity": {"r²SCAN+rVV10": 18.5, "r²SCAN": 18.8, "PBEsol": 19.4, "LDA": 18.5, "HSE06": 18.2}, "static_permittivity's_principal_values": {"r²SCAN+rVV10": [15.6, 19.0, 20.9], "r²SCAN": [15.9, 19.3, 21.3], "PBEsol": [16.3, 19.9, 21.9], "LDA": [15.5, 19.1, 20.9], "HSE06": [15.6, 18.6, 20.3]}, "mean_optical_permittivity": {"r²SCAN+rVV10": 4.69, "r²SCAN": 4.66, "PBEsol": 5.09, "LDA": 5.09, "HSE06": 4.35}, "Hill_bulk_and_shear_moduli_GPa": {"r²SCAN+rVV10": [190, 87]}, "gap_eV": {"r²SCAN+rVV10": 4.18, "r²SCAN": 4.21, "PBEsol": 3.64, "LDA": 3.62, "HSE06": 5.37}, "lattice_constants_A": {"r²SCAN+rVV10": [5.304, 5.125, 5.164], "r²SCAN": [5.326, 5.142, 5.169], "PBEsol": [5.289, 5.117, 5.163], "LDA": [5.235, 5.074, 5.13], "HSE06": [5.316, 5.138, 5.154]}, "what_explains_them_in_r²SCAN+rVV10": {"angles_deg": [90.0, 90.0, 99.3], "volume_per_cation_site_A3": 34.63, "density_g_per_cm3": 6.607, "by_element": {"Al": {"coordination": 5.2, "bond_A": 1.921, "bader_charge_e": 2.59, "mean_born_charge_e": 3.34, "shift_against_O_pm_per_MV_per_cm": 0.56}, "Zr": {"coordination": 6.5, "bond_A": 2.13, "bader_charge_e": 2.68, "mean_born_charge_e": 5.21, "shift_against_O_pm_per_MV_per_cm": 0.55}, "Hf": {"coordination": 6.7, "bond_A": 2.128, "bader_charge_e": 2.72, "mean_born_charge_e": 5.17, "shift_against_O_pm_per_MV_per_cm": 0.52}, "O": {"coordination": 3.3, "bond_A": 2.116, "bader_charge_e": -1.36, "mean_born_charge_e": -2.58}}, "largest_shear_stress_that_the_held_shape_leaves_GPa": 0.8, "vacancies'_and_guest_anions'_sites": [{"what": "anion vacancy", "bonded_sites": ["Al", "Zr", "Zr"], "nearest_dopant_A": 2.1}], "effective_polar_frequency_per_cm": 351, "ions'_part_of_the_permittivity_33": {"linear": 14.3, "between fields of ±1 MV/cm": 14.3}}}}, "changes": {"from": "Hf0.25Zr0.75O2, stress-free", "the polar phase's mean static permittivity": {"r²SCAN+rVV10": 3.6, "r²SCAN": 3.2, "PBEsol": 3.9, "LDA": 4.5, "HSE06": 2.9, "methods_agree_on_the_sign": "yes"}, "the polar phase's e33, in C/m²": {"r²SCAN+rVV10": 0.22, "r²SCAN": 0.33, "PBEsol": 0.05, "LDA": 0.0, "HSE06": 0.33, "methods_agree_on_the_sign": "too close to tell"}, "the polar phase's d33 with its plane clamped, in pm/V": {"r²SCAN+rVV10": 0.21, "r²SCAN": 0.7, "PBEsol": -0.77, "LDA": -1.08, "HSE06": 0.65, "methods_agree_on_the_sign": "no"}, "the tetragonal phase's mean static permittivity": {"r²SCAN+rVV10": -3.3, "r²SCAN": -13.0, "PBEsol": -3.3, "LDA": -3.7, "HSE06": -5.7, "methods_agree_on_the_sign": "yes"}, "the monoclinic phase's mean static permittivity": {"r²SCAN+rVV10": -0.6, "r²SCAN": -0.7, "PBEsol": -0.6, "LDA": -0.5, "HSE06": -0.5, "methods_agree_on_the_sign": "yes"}}, "r²SCAN+rVV10_structure_of_the_polar_phase": {"cell_A": [[10.497, 0.0, 0.0], [0.0, 10.065, 0.0], [0.0, 0.0, 10.123]], "fractional_positions": {"Al": "0.0004 0.9987 0.9939; 0.7817 0.5042 0.7306", "Zr": "0.9859 0.9945 0.4986; 0.0119 0.7625 0.7558; 0.9784 0.4923 0.9946; 0.9890 0.4977 0.4967; 0.0007 0.2519 0.7503; 0.0173 0.2538 0.2504; 0.7645 0.9903 0.7570; 0.7567 0.9902 0.2529; 0.7335 0.7400 0.9811; 0.7360 0.7580 0.5008; 0.7672 0.4905 0.2546; 0.7289 0.2712 0.9864; 0.4935 0.9887 0.0027; 0.4871 0.9923 0.5040; 0.4864 0.4929 0.5052; 0.5085 0.2570 0.7510; 0.5228 0.2576 0.2585; 0.2641 0.9902 0.7565; 0.2335 0.7596 0.5008; 0.2567 0.4926 0.7508; 0.2640 0.4900 0.2539; 0.2286 0.2506 0.0017; 0.2363 0.2581 0.5037", "Hf": "0.0150 0.7689 0.2411; 0.7386 0.2677 0.5138; 0.5130 0.7491 0.7480; 0.5192 0.7525 0.2479; 0.4746 0.4881 0.0040; 0.2708 0.9911 0.2515; 0.2353 0.7572 0.0017", "O": "0.8616 0.8531 0.8707; 0.8852 0.8632 0.6214; 0.8625 0.8547 0.3674; 0.9038 0.9127 0.1184; 0.9245 0.5958 0.8194; 0.8174 0.5948 0.5729; 0.9336 0.5958 0.3182; 0.8176 0.5914 0.0793; 0.8418 0.3765 0.8611; 0.8887 0.3695 0.6242; 0.8672 0.3569 0.3754; 0.8815 0.3413 0.1161; 0.9133 0.1059 0.8745; 0.8315 0.1109 0.6034; 0.9244 0.0956 0.3279; 0.6107 0.8810 0.8714; 0.6370 0.8967 0.6240; 0.6147 0.8930 0.3710; 0.6498 0.8752 0.1208; 0.6798 0.6381 0.8115; 0.5636 0.6652 0.5671; 0.6810 0.6545 0.3249; 0.5644 0.6512 0.0698; 0.5906 0.3729 0.8917; 0.6447 0.4019 0.6430; 0.6188 0.3924 0.3848; 0.6327 0.3918 0.1306; 0.6693 0.1468 0.8336; 0.5727 0.1626 0.5773; 0.6858 0.1559 0.3424; 0.6126 0.1306 0.0984; 0.3635 0.8535 0.8774; 0.3855 0.8564 0.6277; 0.3665 0.8557 0.3754; 0.3969 0.8571 0.1253; 0.4269 0.5889 0.8244; 0.3162 0.5921 0.5729; 0.4322 0.5891 0.3218; 0.3111 0.5892 0.0753; 0.3481 0.3584 0.8764; 0.3846 0.3597 0.6274; 0.3688 0.3550 0.3786; 0.3858 0.3496 0.1279; 0.4273 0.0932 0.8340; 0.3234 0.0944 0.5808; 0.4351 0.0918 0.3270; 0.3297 0.0928 0.0778; 0.1079 0.9014 0.8878; 0.1352 0.8955 0.6293; 0.1136 0.8952 0.3764; 0.1536 0.8806 0.1345; 0.1774 0.6611 0.8258; 0.0676 0.6613 0.5768; 0.1775 0.6583 0.3229; 0.0587 0.6632 0.0666; 0.0990 0.3866 0.8723; 0.1341 0.3920 0.6241; 0.1177 0.3913 0.3742; 0.1321 0.3896 0.1229; 0.1722 0.1550 0.8233; 0.0696 0.1567 0.5770; 0.1825 0.1543 0.3277; 0.0694 0.1392 0.0807"}}, "notes_on_the_results": {"doubts": ["The methods disagree widely on the polar phase's e33, in C/m²: from -1.69 to -1.05.", "In r²SCAN+rVV10 the tetragonal cell would deform if it were wholly free, so its permittivity is only that of a held cell. The other methods weren't tested for that."]}, "run_times": ["one phase's search with PET-MAD, and its r²SCAN+rVV10 relaxations in our DFT code, 6 runs (95 atoms): 575 to 1,836 s each on 8 vCPUs (Intel Xeon).", "r²SCAN+rVV10 relaxations and responses to fields and strains, for 3 phases, in our DFT code (95 atoms): 2,559 s on 16 vCPUs (AMD EPYC).", "the phases relaxed again in r²SCAN, in our DFT code, with steps from PET-MAD (95 atoms): 293 s on 8 vCPUs (Intel Xeon).", "r²SCAN relaxations and responses to fields and strains, for 3 phases, in our DFT code (95 atoms): 1,533 s on 16 vCPUs (AMD EPYC).", "the phases relaxed again in PBEsol, in our DFT code, with steps from PET-MAD (95 atoms): 365 s on 8 vCPUs (Intel Xeon).", "PBEsol relaxations and responses to fields and strains, for 3 phases, in our DFT code (95 atoms): 968 s on 16 vCPUs (AMD EPYC).", "the phases relaxed again in LDA, in our DFT code, with steps from PET-MAD (95 atoms): 163 s on 8 vCPUs (Intel Xeon).", "LDA relaxations and responses to fields and strains, for 3 phases, in our DFT code (95 atoms): 1,587 s on 16 vCPUs (AMD EPYC 9755).", "HSE06 relaxations and responses to fields and strains, for 3 phases, in our DFT code (95 atoms): 415 s on one H100."]}